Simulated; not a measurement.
{"formula": "K5AuAs2", "space_group": "P6_3/mmc", "property": "band gap under pressure", "method": {"name": "r²SCAN+rVV10, from cells of slightly less and more volume with the shape and atoms relaxed, at 0 K", "program": "dft", "known_error": "In our tests of r²SCAN on nine mostly stiff crystals without moments, the gap's dE/d ln V was on average 1.0 eV from the measured one and its dE/dP 7 meV per GPa, though a soft crystal's error per GPa can be many times that."}, "notes": ["The slopes leave out spin–orbit coupling, which can change them."], "caution": "Some of these results are doubtful; see the notes after them.", "structure": {"cell": {"a": 5.676, "c": 19.194}, "sites": [["K", "2c", "1/3", "2/3", 0.25], ["K", "4e", 0, 0, 0.1484], ["K", "4f", "1/3", "2/3", 0.0494], ["Au", "2d", "1/3", "2/3", 0.75], ["As", "4f", "1/3", "2/3", 0.6207]], "relaxed_in": "r²SCAN+rVV10", "starting_structure": "a measured one from the Crystallography Open Database"}, "values": {"gap_slope_with_pressure_meV_per_GPa": 117, "gap_slope_with_log_volume_eV": -2.39, "least_direct_gap_slope_with_log_volume_eV": -2.78, "hydrostatic_bulk_modulus_GPa": 20.4}, "ground_state": {"method": "r²SCAN+rVV10", "program": "dft", "energy_above_hull_meV_per_atom": 0, "band_gap_eV": 0.73, "band_gap_with_spin_orbit_eV": 0.67, "magnetic_order": "none"}, "notes_on_the_results": {"notes": ["With 2% less and more volume (steps of 0.02 in ln V), and the shape and atoms relaxed, the pressure changes by +0.43 and −0.39 GPa, which is a bulk modulus of 20.4 GPa. Each 1% of volume changes a by 0.35% and c by 0.30%.", "The r²SCAN+rVV10 gap changes by +47 meV when squeezed and by −48 meV when stretched, so dE/d ln V is −2.39 eV and dE/dP is 117.2 meV per GPa.", "The least direct gap changes by +56 meV when squeezed and by −56 meV when stretched, so its dE/d ln V is −2.78 eV and its dE/dP is 136.4 meV per GPa.", "In this method a strain lowers the structure's energy, so it is mechanically unstable, and these results are for it with its symmetry kept.", "The remaining notes are on the crystal's structure and ground state.", "At its size, the gap in r²SCAN+rVV10 is typically 20 to 40% too narrow, by our tests, and can be under half the real one."]}, "run_times": {"this_property": ["r²SCAN+rVV10 relaxation in a fixed cell, 5 runs (16 atoms, 98 k-points): from 11 s (1 step) to 25 s (4 steps) on 16 vCPUs (AMD EPYC), summing to 82 s.", "r²SCAN+rVV10 single point with band energies, 3 runs (16 atoms, 72 k-points, bands at 21 k-points): 8 to 11 s each on 16 vCPUs (AMD EPYC), summing to 27 s.", "Together these used 29 vCPU-minutes."]}}